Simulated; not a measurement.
{"formula": "Ca2MgBiSb", "space_group": "Cmc2_1", "property": "band gap under pressure", "method": {"name": "r²SCAN+rVV10, from cells of slightly less and more volume with the shape and atoms relaxed, at 0 K", "program": "dft", "known_error": "In our tests of r²SCAN on nine mostly stiff crystals without moments, the gap's dE/d ln V was on average 1.0 eV from the measured one and its dE/dP 7 meV per GPa, though a soft crystal's error per GPa can be many times that."}, "notes": ["The remaining notes are on the crystal's structure and ground state.", "The ground state's two gaps alone don't show whether spin–orbit coupling has inverted the bands.", "Without spin–orbit coupling, the gap in r²SCAN+rVV10 of a compound of Pb, Bi or Po can be far wider than the real one, as it is in PbTe and Bi₂Te₃.", "With spin–orbit coupling a gap in r²SCAN+rVV10 is usually too narrow, unless the bands are inverted, so it needn't be nearer the real one than the gap without."], "caution": "Some of these results are doubtful; see the notes after them.", "structure": {"cell": {"a": 4.685, "b": 17.576, "c": 7.301}, "sites": [["Ca", "4a", 0, 0.0218, 0], ["Ca", "4a", 0, 0.1953, 0.3023], ["Mg", "4a", 0, 0.4012, 0.1681], ["Bi", "4a", 0, 0.1784, 0.777], ["Sb", "4a", 0, 0.4356, 0.7814]], "relaxed_in": "r²SCAN+rVV10", "starting_structure": "a calculated one from the Open Quantum Materials Database"}, "values": {"gap_slope_with_pressure_meV_per_GPa": -158, "gap_slope_with_log_volume_eV": 5.31, "least_direct_gap_slope_with_log_volume_eV": 4.57, "hydrostatic_bulk_modulus_GPa": 33.6}, "ground_state": {"method": "r²SCAN+rVV10", "program": "dft", "energy_above_hull_meV_per_atom": 0, "band_gap_eV": 0.54, "band_gap_with_spin_orbit_eV": 0.23, "magnetic_order": "none"}, "notes_on_the_results": {"notes": ["With 2% less and more volume (steps of 0.02 in ln V), and the shape and atoms relaxed, the pressure changes by +0.71 and −0.63 GPa, which is a bulk modulus of 33.6 GPa. Each 1% of volume changes a by 0.11%, b by 0.26% and c by 0.63%.", "The r²SCAN+rVV10 gap changes by −103 meV when squeezed and by +110 meV when stretched, so dE/d ln V is 5.31 eV and dE/dP is −158.0 meV per GPa.", "The least direct gap changes by −89 meV when squeezed and by +94 meV when stretched, so its dE/d ln V is 4.57 eV and its dE/dP is −135.7 meV per GPa.", "Spin–orbit coupling more than halves the gap in r²SCAN+rVV10, so these values, which leave it out, may be far off."]}, "run_times": {"this_property": ["r²SCAN+rVV10 relaxation in a fixed cell, 8 runs (10 atoms, 160 k-points): from 13 s (1 step) to 35 s (5 steps) on 16 vCPUs (AMD EPYC), summing to 3.1 min.", "r²SCAN+rVV10 single point with band energies, 3 runs (10 atoms, 120 k-points): from 14 s (bands at 31 k-points) to 16 s (bands at 37 k-points) on 16 vCPUs (AMD EPYC), summing to 44 s.", "Together these used 62 vCPU-minutes."]}}